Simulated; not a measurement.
{"formula": "Ag3AsS4", "space_group": "I-42m", "property": "point defect", "of": {"defect": "S vacancy"}, "method": {"name": "r²SCAN supercell at one k-point, searched from several starting structures in PBEsol, corrected for its size, and set against HSE06's band edges", "program": "VASP 6.6.1, with our DFT code for the band edges and the permittivity, and pydefect 0.10.1 for the correction", "known_error": "Seven anion vacancies' levels were 0.6 eV from measured ones on average; formation energies were 0.5 eV off for Schottky and Frenkel pairs, nearly all in halides, and a like calculation of neutral oxygen vacancies was 0.8 eV off."}, "notes": ["The remaining notes are on the crystal's structure and ground state.", "r²SCAN puts Cu's and Ag's filled d levels too high, so such a compound's gap is typically 0.6 to 1.1 eV too narrow, and can close."], "caution": "Some of these results are doubtful; see the notes after them.", "structure": {"cell": {"a": 5.726, "c": 11.098}, "sites": [["Ag", "2a", 0, 0, 0], ["Ag", "4d", 0, 0.5, 0.25], ["As", "2b", 0, 0, 0.5], ["S", "8i", 0.222, 0.222, 0.3851]], "relaxed_in": "r²SCAN", "starting_structure": "a calculated one from the Open Quantum Materials Database"}, "values": {"host_band_gap_eV": 1.51, "stable_charges": [0], "further_charges_may_be_stable": true, "transition_levels": [], "formation_energy_with_fermi_level_at_valence_band_top_eV": {"0": 0.63}, "formation_energy_with_fermi_level_in_mid_gap_eV": 0.63, "growth_for_these_energies": {"favours_the_defect": "most", "chemical_potentials_from_elements_at_0_K_eV": {"S": 0.0}, "in_equilibrium_with": ["the phases into which the crystal would decompose, in its place", "elemental S"]}}, "ground_state": {"method": "r²SCAN", "program": "our DFT code", "energy_above_hull_meV_per_atom": 10, "magnetic_order": "none"}, "notes_on_the_results": {"notes": ["Charges from +2 to 0 were calculated, in a supercell of 48 atoms whose images lie 10.6 Å apart. There, at one mean-value k-point, away from Γ, VASP relaxed six defect structures with PBEsol, and then, with r²SCAN, the best at each charge that the defect held. A relaxation stops, often at its first step in the second functional, once it is predicted to gain under 4 meV more in the first or 8 meV in the second, and that gain is counted. One that runs out of steps may have up to 50 meV left. The size correction (after Kumagai and Oba) uses a static permittivity taken as 10.0 to 11.0 by axis. In our DFT code's perturbation theory with r²SCAN a polar vibration is too near zero in frequency to fix the permittivity, and that vibration is taken as real and very soft.", "Aligned by the mean electrostatic potential, HSE06's valence-band top lies 0.49 eV below r²SCAN's, and its conduction-band bottom 0.26 eV above r²SCAN's, whose gap is 0.77 eV with the supercell's settings. Unless it is said below, a deep level stays put while those edges move, so its depth changes by that edge's shift.", "The defect is neutral at every Fermi level, with no level in the gap.", "At a charge of 0, its nearest As (at first 2.20 Å away) moves about 0.25 Å inwards, and its 3 nearest Ag (at first 2.53 to 2.59 Å away) move about 0.75 Å outwards.", "These energies put the crystal 8 meV per atom above its competing phases of other formulas, which is within the functional's error, so it is taken as level with them, which narrows the chemical potentials' range or fixes them.", "No run was made at a negative charge, since the search stops where PBEsol shows no level of the defect's own for more electrons, so such a state isn't ruled out.", "The remaining notes are on the crystal's structure and ground state.", "The crystal lies 10 meV per atom above another structure of this formula, a measured one (COD 1509825) in space group Pmn2_1."]}, "run_times": {"this_property": ["Our DFT code, r²SCAN single point (8 atoms, 75 k-points): 7 s on 4 vCPUs (AMD EPYC).", "Our DFT code, HSE06 single point with band energies (8 atoms, 75 k-points, bands at 3 k-points): 53 s on 16 vCPUs (AMD EPYC).", "Our DFT code, r²SCAN single point with band energies (8 atoms, 5×5×5 k-mesh, bands at 4 k-points): 8 s on 4 vCPUs (AMD EPYC).", "Our DFT code, r²SCAN DFPT Γ-point phonons, permittivity and Born charges with their ground state (8 atoms, 200 k-points, further k-points of its own for the field's response): 64 s on 16 vCPUs (AMD EPYC).", "Our DFT code, r²SCAN DFPT Γ-point phonons with their ground state (8 atoms, 864 k-points): 2.6 min on 16 vCPUs (Intel Xeon).", "pydefect, finite-size charge corrections, 3 runs: 2 s each on 4 vCPUs (AMD EPYC), summing to 6 s.", "Its runs, timed or not, include those on the perfect crystal, and any on an element, but not those behind its hull of competing phases."]}}